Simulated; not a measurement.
{"formula": "SnSe", "space_group": "Fmm2", "property": "electric field gradients and quadrupole couplings", "method": {"name": "r²SCAN+rVV10", "program": "dft", "known_error": "In our tests on 74 crystals, 83 quadrupole couplings of various elements lay typically 10% from the measured ones, and within 25% four times in five, though small ones can be far off."}, "notes": ["The gradients are for atoms at rest. Vzz is the tensor's principal value of largest size.", "Spin–orbit coupling is left out, which can move the gradients at and beside Sn. In our tests it moved some heavy elements' by next to nothing, and Bi's in Bi₂Se₃ by over half."], "caution": "Some of these results are doubtful; see the notes after them.", "values": {"sites": {"Sn": {"Vzz_1e21_V_per_m2": -12.6, "asymmetry": 0.15}, "Se": {"Vzz_1e21_V_per_m2": -2.98, "asymmetry": 0.58, "Vzz_axis": "at 27° to its shortest bond (to Sn)"}}}, "structure": {"cell": {"a": 5.993, "b": 12.745, "c": 6.024}, "sites": [["Sn", "8c", 0, 0.1387, 0], ["Se", "8c", 0, 0.1488, 0.4751]], "relaxed_in": "r²SCAN+rVV10", "starting_structure": "a calculated one from the Alexandria database"}, "ground_state": {"method": "r²SCAN+rVV10", "program": "dft", "energy_above_hull_meV_per_atom": 68, "magnetic_order": "none"}, "notes_on_the_results": {"notes": ["By Löwdin's projections, Se's p orbital along the axis of Vzz holds 1.52 electrons, and the two across it 1.49 each on average. These counts move charge from anions to cations, so they compare only between sites with like neighbours, and to about 0.03 electron. In our tests an imbalance of under 0.2 electron followed the gradient poorly.", "At Sn, a coarser mesh of k-points may change the gradient by up to a quarter, or by 0.04 × 10²¹ V/m² where it is small.", "The remaining notes are on the crystal's structure and ground state.", "The crystal lies 68 meV per atom above another structure of this formula, one from the Materials Project in space group Pnma."]}, "run_times": {"this_property": ["r²SCAN+rVV10 single point with electric field gradients, 2 runs (4 atoms): 15 s (4,000 k-points) and 27 s (9,000 k-points) on 16 vCPUs (AMD EPYC).", "r²SCAN+rVV10 single point (4 atoms, 1,944 k-points): 12 s on 16 vCPUs (AMD EPYC).", "Together these used 14 vCPU-minutes."]}}